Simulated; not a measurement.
{"formula": "YBiO4", "space_group": "I4_1/a", "property": "large polarons", "method": {"name": "r²SCAN, by Fröhlich's model and Feynman's solution of it, from the band masses, the Born charges and the vibrations at Γ", "program": "dft", "known_error": "In our tests on six simple semiconductors and halides, the electrons' coupling lay within 20% of the value that follows from measurements in five (listed by Devreese, arXiv:cond-mat/0004497) and was half of it in CuCl (whose measured phonon we took from memory), and holes, edges of d or f bands and compounds of Pb, Bi or Po weren't tested."}, "notes": ["The values leave out spin–orbit coupling.", "The remaining notes are on the crystal's structure and ground state.", "The gap in r²SCAN is typically 20 to 30% too narrow, by our tests."], "caution": "The crystal's structure or ground state is in some doubt; see the notes after the results.", "values": {"electron_frohlich_coupling": null, "electron_polaron_binding_meV": null, "electron_polaron_mass_m_e": null, "hole_frohlich_coupling": null, "hole_polaron_binding_meV": null, "hole_polaron_mass_m_e": null, "mean_longitudinal_polar_phonon_meV": null}, "structure": {"origin_choice": 2, "cell": {"a": 5.327, "c": 11.164}, "sites": [["Y", "4a", 0, 0.25, 0.125], ["Bi", "4b", 0, 0.25, 0.625], ["O", "16f", 0.1994, 0.0063, 0.2799]], "relaxed_in": "r²SCAN", "starting_structure": "a calculated one from the Alexandria database"}, "ground_state": {"method": "r²SCAN", "program": "dft", "energy_above_hull_meV_per_atom": 8, "magnetic_order": "none"}, "notes_on_the_results": {"notes": ["A vibration at Γ is too near zero to tell whether the crystal would distort. It lies at 16i cm⁻¹, and its kinetic energy is 49% O, 30% Bi and 21% Y. The model can't be solved with that vibration. ε∞, which doesn't depend on the vibrations, is 5.44.", "The remaining notes are on the crystal's structure and ground state.", "The crystal lies 8 meV per atom above another structure of this formula, one built by analogy with a form of YTaO₄, in space group P2/c."]}, "run_times": {"this_property": ["r²SCAN DFPT Γ-point phonons, permittivity and Born charges with their ground state (12 atoms, 5×5×5 k-mesh, further k-points of its own for the field's response): 63 s on 16 vCPUs (Intel Xeon).", "r²SCAN DFPT Γ-point phonons with their ground state (12 atoms, 432 k-points): 93 s on 16 vCPUs (Intel Xeon).", "r²SCAN single point with band energies, 5 runs (12 atoms, 75 k-points): from 5 s (bands at 10 k-points) to 25 s (bands at 49 k-points) on 4 vCPUs (Intel Xeon), summing to 57 s.", "Together these used 45 vCPU-minutes."]}}